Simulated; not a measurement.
{"formula": "BaIn2Ge", "space_group": "Cmcm", "property": "optical response and colour of a metal", "method": {"name": "r²SCAN", "program": "dft", "known_error": "In our tests on 21 metals, its reflectance near 633 nm missed the measured one by 4 percentage points in the median, but by 19 to 28 in copper, TiN and AuAl₂, and in an earlier test by 38 in VN."}, "notes": ["The spectrum is that of independent particles, without local fields or spin–orbit coupling. The free electrons' damping isn't calculated, but taken as 0.1 eV. The transitions between bands are smeared by 0.1 eV, and their lifetimes, which would smooth peaks and dips, are left out.", "A reflectance is a flat surface's at normal incidence, and the colour is that of its mirror reflection in daylight. They and ε are means over polarisations. The film is free-standing and has that mean ε, and the sunlight is AM1.5G. The sphere is far smaller than the wavelength, and a value for a range is a mean over photon energy.", "The lowest plasmon is taken as the first energy at which ε₁ rises through zero with an ε₂ under 2, or under 5 if that zero is sharp. The strongest peak of energy loss can lie far higher. Over 8 eV ε₁ often grazes zero, so the plasmon can be many eV wide, and another zero could have counted. Its energy hasn't been tested against measurement."], "values": {"unscreened_plasma_energy_of_free_electrons_eV": 3.08, "least_unscreened_plasma_energy_over_polarisations_eV": 1.48, "polarisation_of_plasmon_and_onset": "along a", "lowest_plasmon_eV": 10.79, "interband_onset_eV": null, "reflectance_percent": {"450 nm": 55, "550 nm": 57, "633 nm": 56, "650 nm": 56}, "permittivity_at_633_nm": {"ε1": 2.1, "ε2": 25}, "interband_ε2": {"0.5 eV": 33, "0.75 eV": 28, "1 eV": 28, "1.25 eV": 24, "1.5 eV": 24, "2 eV": 25, "3 eV": 13, "5 eV": 5.8}, "colour_CIELAB": {"L*": 80, "a*": 0, "b*": 1, "C*": 1}, "sunlight_absorbed_by_an_opaque_piece_percent": 44, "daylight_through_a_10_nm_film_percent": 20, "width_of_hyperbolic_range_eV": 0.0, "absorption_of_a_small_sphere_in_water_um2_per_um3": {"400 to 700 nm": 15, "700 to 1350 nm": 5.0}, "mean_interband_ε2_from_800_to_2500_nm": 26}, "structure": {"cell": {"a": 5.22, "b": 18.982, "c": 4.873}, "sites": [["Ba", "4c", 0, 0.1079, 0.25], ["In", "4c", 0, 0.4649, 0.25], ["In", "4c", 0, 0.7541, 0.25], ["Ge", "4c", 0, 0.3228, 0.25]], "relaxed_in": "r²SCAN", "starting_structure": "a calculated one from the Alexandria database"}, "ground_state": {"method": "r²SCAN", "program": "dft", "energy_above_hull_meV_per_atom": 92, "magnetic_order": "none"}, "notes_on_the_results": {"notes": ["The free electrons' plasma energy is 3.08 eV (3.8 along a, 1.5 along b and 3.4 along c). The plasmon is given for light polarised along a, where the crystal conducts best. That polarisation's ε₁ first rises through zero at 1.38 eV, but with an ε₂ of 18 that is too damped to count as a plasmon. The lowest zero that is sharp, or has little loss, is the plasmon at 10.79 eV.", "For light polarised along a, the ε₂ of the transitions between bands is already over 1 at 0.3 eV, the lowest energy that is looked at, so no onset is given. A clear window, in which it stays under 1 just above the plasmon, is looked for only where the plasmon lies under 5 eV.", "At 633 nm, by axis, ε is −2.0 + 18i along a, 7.4 + 28i along b and 1.1 + 30i along c. Depending on the polarisation, it reflects 54% along a, 56% along b and 60% along c, a contrast of 6 points.", "The absorption of a small sphere of it in water has no strong, clear peak between 0.5 and 5 eV, but rises to 91 μm² per μm³ by 5 eV. The sphere's plasmon needs ε₁ near −3.5 and a small ε₂.", "From 0.3 eV, the lowest energy that is looked at, to 1.38 eV, ε₁ is negative for one polarisation and positive for another, and that is the widest of several such stretches. But to count as hyperbolic it has to be larger in size than ε₂ in both, and no such range is 0.05 eV wide. Within that stretch it comes nearest at 0.33 eV, where ε is −71 + 88i along a, 20 + 23i along b and −66 + 77i along c."]}, "run_times": {"this_property": ["r²SCAN single point with independent-particle optics (8 atoms, 280 k-points, 140-point k-mesh for the optics, 128 bands, k·p interpolation between the k-points): 87 s on 4 vCPUs (AMD EPYC)."]}}